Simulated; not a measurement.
{"formula": "BaGaBi", "space_group": "P6_3mc", "property": "relaxed structure and formation energy", "method": {"name": "r²SCAN+rVV10", "program": "our DFT code"}, "notes": ["A learned potential took the relaxation's first steps, and DFT finished it. No distortion of lower symmetry was looked for, except any that an order of spins or orbitals brings, so the crystal may be unstable against one.", "The values with spin–orbit coupling rest on a further run, with no atom moved. All the others leave it out. In our tests on six compounds, our DFT code and VASP differed by 0.01 eV per atom on average in the coupling's effect on the formation energy.", "The hull is built from a list of measured and predicted phases of these elements, in the same method. Most of those were relaxed by a learned potential and then loosely by DFT, which in a few left the potential's cell as it was.", "Without spin–orbit coupling, which lowers free atoms of Tl, Pb, Bi and Po, the cohesive energy is too high.", "The states at the Fermi level are averaged over about 0.1 eV.", "The formation energy is relative to bcc Ba, α-Ga and rhombohedral Bi.", "Our list of phases has no other structure of this formula, so none was compared."], "values": {"formation_energy_eV_per_atom": -0.701, "energy_above_hull_meV_per_atom": 103, "cohesive_energy_eV_per_atom": 3.3, "band_gap_eV": 0.0, "states_at_fermi_level_per_eV_per_atom": 0.08, "unenhanced_sommerfeld_coefficient_mJ_per_K2_per_mol_of_atoms": 0.19, "density_g_per_cm3": 6.84, "volume_Å3_per_atom": 33.65, "magnetic_order": "none", "formation_energy_with_spin_orbit_eV_per_atom": -0.685, "band_gap_with_spin_orbit_eV": 0.0, "states_at_fermi_level_with_spin_orbit_per_eV_per_atom": 0.09, "dimensions_of_bonding": 3, "is_polar": true, "nearest_neighbours_Å": {"Ga–Bi": 2.89, "Ba–Ga": 3.3}, "neighbours": {"Ba": "3 Ga at 3.30 Å and 3 Bi at 3.60 Å [3 more Bi at 4.02 Å]", "Ga": "3 Bi at 2.89 Å and 3 Ba at 3.30 Å", "Bi": "3 Ga at 2.89 Å and 3 Ba at 3.60 Å [3 more Ba at 4.02 Å]"}, "lowest_mixture_of_other_formulas": [{"formula": "Ba2Bi3", "space_group": "Immm", "share_of_atoms": 0.37, "formation_energy_eV_per_atom": -0.952, "structure_is_from": "the Materials Project"}, {"formula": "BaGa4", "space_group": "I4/mmm", "share_of_atoms": 0.37, "formation_energy_eV_per_atom": -0.527, "structure_is_from": "the Materials Project"}, {"formula": "Ba3GaBi3", "space_group": "Cmce", "share_of_atoms": 0.259, "formation_energy_eV_per_atom": -0.986, "structure_is_by_analogy": true}], "energy_above_that_mixture_meV_per_atom": 103}, "structure": {"cell": {"a": 4.653, "c": 10.768}, "sites": [["Ba", "2a", 0, 0, 0], ["Ga", "2b", "1/3", "2/3", 0.1782], ["Bi", "2b", "1/3", "2/3", 0.7771]], "relaxed_in": "r²SCAN+rVV10", "before_relaxation": {"source": "a calculated one from the Alexandria database", "space_group": "P6_3mc", "cell": {"a": 4.779, "c": 10.726}, "sites": [["Ba", "2a", 0, 0, 0], ["Ga", "2b", "1/3", "2/3", 0.1783], ["Bi", "2b", "1/3", "2/3", 0.7774]]}}, "notes_on_the_results": {"notes": ["No moments survive from a start with parallel spins.", "It has no gap, as the valence and conduction bands overlap, by at least 0.50 eV.", "With spin–orbit coupling it has no gap, as the valence and conduction bands overlap by at least 0.51 eV. Without it there is none, as they overlap by at least 0.50 eV. The two overlaps come from different k-points, so a change in them needn't all be the coupling's."], "on_the_method": {"known_error": "On compounds with a large volume per atom in our tests, it missed measured formation enthalpies by 0.06 eV per atom and volumes by 1.7% on average. Its competing phases and elements may have used any of our builds. Put on one zero, their energies agreed within 0.13 meV per atom in nine of ten, but about one magnetic run in fifty ended in another state."}}, "run_times": {"relaxation_and_ground_state": ["The learned potential PET-MAD, first guess at the structure, which DFT may not use (6 atoms): 18 s on 4 vCPUs (AMD EPYC).", "Our DFT code, r²SCAN+rVV10 single point, 4 runs (6 atoms): from 16 s (75 k-points, spin-polarised) to 28 s (256 k-points, spin-polarised, light settings) on 4 vCPUs (Intel Xeon), summing to 86 s.", "Our DFT code, r²SCAN+rVV10 relaxation (6 atoms, 256 k-points, 6 steps): 36 s on 4 vCPUs (Intel Xeon).", "Our DFT code, r²SCAN+rVV10 single point with band energies, 2 runs (6 atoms, 324 k-points): 14 s (bands at 104 k-points) and 20 s (bands at 322 k-points) on 16 vCPUs (Intel Xeon).", "Our DFT code, r²SCAN+rVV10 single point with band energies, 2 runs (6 atoms, 324 k-points): 19 s (bands at 8 k-points) and 20 s (bands at 11 k-points) on 4 vCPUs (Intel Xeon).", "Our DFT code, r²SCAN+rVV10 single point with density of states (6 atoms, 147 k-points, 1,176-point k-mesh for the density of states): 33 s on 4 vCPUs (Intel Xeon).", "Our DFT code, r²SCAN+rVV10+SOC single point with density of states (6 atoms, 147 k-points, 1,176-point k-mesh for the density of states): 33 s on 16 vCPUs (Intel Xeon).", "Our DFT code, r²SCAN+rVV10+SOC single point with band energies (6 atoms, 147 k-points, bands at 11 k-points): 11 s on 16 vCPUs (Intel Xeon).", "Together these used 35 vCPU-minutes."]}}